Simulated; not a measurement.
{"formula": "HoPt2", "space_group": "Fd-3m", "property": "relaxed structure and ground state", "method": {"name": "PBE", "program": "our DFT code", "in_general": "The crystal is relaxed with density functional theory in our DFT code, a plane-wave PAW code, using PBE, a GGA functional, with spin. DFT starts from a learned potential's guess (PET-MAD or PET-OMat) where that lies near the starting structure, and from the starting structure too where the guess goes far. A few collinear magnetic orders are tried wherever a moment survives, and the relaxation keeps the starting symmetry unless such an order lowers it. All this is at 0 K, for perfectly ordered crystals, without zero-point energy, spin–orbit coupling, a Hubbard U or long-range dispersion forces.", "caveats": ["Holding 4f in the core can leave false steps in formation energy against La and Lu, which keep it in the valence. We haven't measured them in PBE. A frozen 4f shell overstates the lanthanides' contraction. In our r²SCAN tests against measured cells, insulators' volumes were typically 2% too large with Pr or Nd and 1 to 2% too small with Dy to Tm, against 0.5% too large with Y, La or Lu.", "Our PAW files hold the 4f electrons of Ho in the core, as those of a trivalent ion, so its 4f moments and levels are left out unless a method treats that shell by name."]}, "notes": ["Ho is calculated as trivalent, with its 4f electrons held in the core, so their moment and levels are left out. Its PAW file is pslibrary's, regenerated by Quantum ESPRESSO 7.5's atomic code with an added f projector that was set by agreement with VASP.", "Holding 4f in the core can leave false steps in formation energy against La and Lu, which keep it in the valence. We haven't measured them in PBE. A frozen 4f shell overstates the lanthanides' contraction. In our r²SCAN tests against measured cells, insulators' volumes were typically 2% too large with Pr or Nd and 1 to 2% too small with Dy to Tm, against 0.5% too large with Y, La or Lu."], "structure": {"origin_choice": 2, "cell": {"a": 7.671}, "sites": [["Ho", "8a", 0.125, 0.125, 0.125], ["Pt", "16d", 0.5, 0.5, 0.5]], "relaxed_in": "PBE", "starting_structure": "a measured one from the Crystallography Open Database", "before_relaxation": {"space_group": "Fd-3m", "origin_choice": 2, "cell": {"a": 7.586}, "sites": [["Ho", "8a", 0.125, 0.125, 0.125], ["Pt", "16d", 0.5, 0.5, 0.5]]}}, "values": {"volume_Å3_per_atom": 18.81, "density_g_per_cm3": 16.34, "formation_energy_eV_per_atom": -1.105, "band_gap_eV": 0.0, "magnetic_order_without_4f_moments": "none"}, "measured": ["Measured at an unlisted temperature: a = 7.586 Å (Transactions of the Metallurgical Society of AIME 236, 1509, 1966; COD 1537883). The relaxed volume is 3.4% larger."], "notes_on_the_results": {"notes": ["Relaxed HoPt₂: space group Fd-3m, 6 atoms in the primitive cell, 18.81 Å³ per atom, 16.34 g/cm³", "Neighbours: Ho has 12 Pt at 3.18 Å and 4 Ho at 3.32 Å. Pt has 6 Pt at 2.71 Å and 6 Ho at 3.18 Å [icosahedron].", "Formation energy: −1.105 eV per atom, from hcp Ho (space group P6_3/mmc) and fcc Pt (space group Fm-3m).", "Magnetism: no moments. No lower state came from starting with parallel spins. Ho's 4f moment is left out, since its 4f electrons are held in the core.", "Band gap (PBE): none, so it is a metal. The density of states at the Fermi level, averaged over about 0.1 eV, is 0.57 per eV per atom."]}, "run_times": {"this_calculation": ["The learned potential PET-OMat, first guess at the structure, which DFT may not use (6 atoms): 7 s on 4 vCPUs (AMD EPYC).", "Our DFT code, PBE single point, 5 runs (6 atoms): from 3 s (7×7×7 k-mesh, light settings) to 7 s (7×7×7 k-mesh, spin-polarised, light settings) on 4 vCPUs (Intel Xeon), summing to 23 s.", "Our DFT code, PBE relaxation (6 atoms, 7×7×7 k-mesh, 5 steps): 15 s on 4 vCPUs (Intel Xeon).", "Our DFT code, PBE single point with band energies (6 atoms, 432 k-points, bands at 72 k-points): 7 s on 4 vCPUs (Intel Xeon).", "Together these used 3.5 vCPU-minutes."]}}